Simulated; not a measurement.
{"formula": "Y3PSe2", "space_group": "Immm", "property": "band gap", "method": {"name": "HSE06, without phonons or spin–orbit coupling", "program": "dft", "known_error": "In our tests HSE06 closed several narrow gaps, of up to 0.3 eV, and an optical one of 0.75 eV. A zero can also be false where the real crystal has a lower symmetry."}, "notes": ["The calculation keeps the crystal's symmetry, so it could miss a gap that needs orbitals or charges to order, or atoms to pair."], "values": {"band_gap_eV": 0.0}, "structure": {"cell": {"a": 4.031, "b": 5.706, "c": 12.315}, "sites": [["Y", "2a", 0, 0, 0], ["Y", "4i", 0, 0, 0.3481], ["P", "2d", 0.5, 0, 0.5], ["Se", "4j", 0.5, 0, 0.1705]], "relaxed_in": "r²SCAN", "starting_structure": "a calculated one from the Alexandria database"}, "ground_state": {"method": "r²SCAN", "program": "dft", "energy_above_hull_meV_per_atom": 3, "band_gap_eV": 0.0, "magnetic_order": "none"}, "run_times": {"this_property": ["HSE06 single point with band energies (6 atoms, 135 k-points, bands at 9 k-points): 20 s on 16 vCPUs (AMD EPYC)."]}}